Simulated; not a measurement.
{"property": "hyperfine couplings of a paramagnetic defect, as ESR and ENDOR would see them", "host": "wurtzite GaN", "formula": "GaN", "defect": "Ge on a site of N", "symbol": "Ge_N", "charge": 2, "spin_S": "3/2", "method": "Every coupling is calculated by DFT, and not measured, in the plane-wave PAW program VASP 6.6.1 (a patched build), with the tensors as in Szász, Hornos, Marsman and Gali (Phys. Rev. B 88, 075202). Each is under its method's name: the screened hybrid HSE06; DD-PBE0, an unscreened hybrid with a share of 1/ε∞ = 0.184 of exact exchange (with ε∞ from r²SCAN in our DFT code); the meta-GGA r²SCAN; or the GGA PBEsol. With less exact exchange a trapped carrier tends to spread further. The cell has 156 sites, on r²SCAN's lattice from our DFT code, with the Γ point alone, a cutoff of 405 eV and the PAW files Ga_d_GW, Ge_d_GW and N. The starting structure and the spin came from an earlier search over sites, shapes and spins, in r²SCAN and HSE06 in our DFT code. HSE06 relaxed it at that spin, aiming at forces under 0.05 eV/Å. Each method was then made self-consistent at that one structure and spin, from HSE06's orbitals. To show the one k-point's error, which is probably smaller in the hybrids, PBEsol was also run on a 2×2×2 Monkhorst–Pack mesh. The contact term includes VASP's perturbative term for the core's polarisation at N, which VASP finds with a GGA's potential in every method. It leaves out the frozen core's polarisation at Ga and Ge. No zero-field splitting is given, since this method can't give one for spins on heavier atoms or on separate anions. The calculation is scalar-relativistic, with no spin–orbit coupling, and so has no g shift and no orbital term. It has no vibrations either. Nuclear spins, moments and abundances are from EasySpin's table, after Stone (IAEA INDC(NDS)-0658 and 0650).", "lab_check": "For nuclei other than transition-metal guests' own, the method passed its check against 73 measured couplings of 45 centres: HSE06's median error in a coupling's size was 7%, with 65 within 30%. DD-PBE0's was 7%, r²SCAN's 10% and PBEsol's 19%. HSE06's median error in 16 measured quadrupole couplings' sizes was 8%, and 58 of 71 centres had the point group of their source's model. Signs weren't checked, and many of the measured values were read from abstracts or from others' tables. Another 8 measured centres have no finished calculation.", "known_error": "In tests in HSE06 on a few centres, the largest coupling of the atom with the most spin changed by up to 7% in a cell twice as large (5 centres, in SiC, AlN, Si₃N₄ and HfO₂), by up to 3% with a higher cutoff and finer grids (9 centres), and by under 1% when relaxed further (10). In the first two of those tests, weaker couplings changed by up to 11% and 6%. All of those were at the Γ point. For five more centres in smaller cells of InGaZnO₄, In₂O₃ and ZnO, three of them at a mean-value point, the higher cutoff and finer grids changed none by over 4%. In narrower gaps the spin reaches further, and the errors are larger: for Se⁺ in Si, in PBEsol, 512 sites on a mesh changed the nearest Si's coupling by about 20%, and a weaker one by over a factor of two. Each PAW file was tested on a few small radicals or free ions, against all-electron X2C in PySCF in the same functional, with the coupling's operator by our own code. Each isotope below has VASP's error in a for the worst test with s-like spin, and for the worst with pure p or d spin, whose a comes from polarisation alone, where there was such a test. Those errors are percentages of the all-electron HSE06 value, and a positive one lies on the side away from zero. With p or d spin, much of r²SCAN's and PBEsol's difference from HSE06 in a is this error in the core's treatment, so b and the atoms' spins compare the functionals more fairly. The field gradients weren't tested in that way. Quadrupole couplings of B, Zn, Ga, Ge and In may be somewhat off. Searching 47 defects again, with three times the random moves, found a state that was over 0.1 eV lower at 5 of their 154 stable charges (3%), all in oxides.", "definitions": "Couplings are for H = S·A·I, with the state's whole spin S, and include the sign of the isotope's magnetic moment. The isotropic part a is the contact term. The axial part b is half of the dipolar principal value of largest size, so an axial tensor has a + 2b along its axis and a − b across it. At g = 2, 28.0 MHz splits a line by 1 mT. Vzz is the electric field gradient's principal value of largest size, and η is |Vxx − Vyy|/|Vzz|. In the methods other than HSE06, b and Vzz are from the principal values whose axes lie nearest to HSE06's. An atom's spin is the net spin, in electrons, of all the space that is nearer to it than to any other atom, so a vacancy's is shared among its neighbours. The parts by angular momentum are those within its PAW sphere, which misses much of a diffuse orbital and can take in some of a neighbour's. Places are in Å from the defect's middle. They and the axes are in the Cartesian frame of the primitive cell below. A small v is a vacancy.", "structure_in_HSE06": {"in_words": "One Ge lies on a 4-fold site of N, with 4 Ga at 2.39 to 2.41 Å.", "atoms_as_element_x_y_z_spin": ["Ge 0.00 0.00 0.00 1.29", "Ga 1.93 1.11 0.87 0.14", "Ga -1.93 1.11 0.87 0.14", "Ga -0.01 -2.23 0.87 0.14", "Ga 0.00 0.00 -2.41 0.11"]}, "spin_on_all_atoms_by_element": {"HSE06": {"Ga": 0.58, "Ge": 1.29, "N": 1.12}, "DD-PBE0": {"Ga": 0.59, "Ge": 1.26, "N": 1.15}, "r²SCAN": {"Ga": 0.55, "Ge": 1.22, "N": 1.23}, "PBEsol": {"Ga": 0.62, "Ge": 1.13, "N": 1.25}, "PBEsol on the mesh": {"Ga": 0.63, "Ge": 1.14, "N": 1.23}}, "isotopes": {"⁷³Ge": {"I": "9/2", "γ/2π_MHz/T": -1.49, "Q_barn": -0.19, "natural_abundance_percent": 7.73, "tests_on_radicals": {"with s-like spin": {"all_electron_a_in_HSE06_MHz": -209, "VASP's_error_percent": {"HSE06": -3, "r²SCAN": -4, "PBEsol": 0}}, "with pure p spin": {"all_electron_a_in_HSE06_MHz": -60.2, "VASP's_error_percent": {"HSE06": -12, "r²SCAN": -18, "PBEsol": 1}}, "VASP's_error_in_b_in_HSE06_percent": -1}}, "⁶⁹Ga": {"I": "3/2", "γ/2π_MHz/T": 10.248, "Q_barn": 0.171, "natural_abundance_percent": 60.108, "tests_on_radicals": {"with s-like spin": {"all_electron_a_in_HSE06_MHz": 1783, "VASP's_error_percent": {"HSE06": -1, "r²SCAN": -3, "PBEsol": 0}}, "with pure p spin": {"all_electron_a_in_HSE06_MHz": -310, "VASP's_error_percent": {"HSE06": 22, "r²SCAN": 31, "PBEsol": 5}}, "VASP's_error_in_b_in_HSE06_percent": -2}}, "¹⁴N": {"I": "1", "γ/2π_MHz/T": 3.078, "Q_barn": 0.02044, "natural_abundance_percent": 99.632, "tests_on_radicals": {"with s-like spin": {"all_electron_a_in_HSE06_MHz": 127, "VASP's_error_percent": {"HSE06": 2, "r²SCAN": 13, "PBEsol": 5}}, "with pure p spin": {"all_electron_a_in_HSE06_MHz": 26.2, "VASP's_error_percent": {"HSE06": 6, "r²SCAN": 67, "PBEsol": 22}}, "VASP's_error_in_b_in_HSE06_percent": 3}}}, "about_the_shells": "No symmetry was imposed on the runs. The approximate point group has those of the crystal's operations that keep the nearby atoms within 0.07 Å (0.2 Å in a flexible network, if its bonds match), and the main spins and their couplings within 15%, in HSE06 or on a mesh if one was run. Spins and tensors are averaged over it, since the supercell and its k-point often have less symmetry than the defect. Where they split like nuclei by more than that, the group found is too low. A shell is the nuclei of one element that lie about as far from the defect's middle and whose principal values match within about 5% of the largest, by symmetry or by chance. Its values are their mean, and its place, neighbours and axis are those of one of them. Only the defect's own atoms, those with the most spin and the most strongly coupled are given, and none that lies nearly as close to the defect's image in the next cell. The values are for one frozen structure, whose spin can be gathered on fewer atoms than ESR finds. A real centre that hops or tunnels between like distortions shows their average, and one on another of the host's sites may differ.", "approximate_point_group": "C3v", "shells": [{"nucleus": "⁷³Ge", "count": 1, "role": "the defect's own and the one with the most spin in HSE06", "place_Å": "0.00 0.00 0.00", "neighbours": "4 Ga at 2.39 to 2.41 Å", "spin_on_each_atom": {"HSE06": 1.291, "DD-PBE0": 1.258, "r²SCAN": 1.222, "PBEsol": 1.131, "PBEsol on the mesh": 1.14}, "spin_in_its_sphere_in_HSE06": {"s": 0.013, "p": 0.857, "d": 0.004}, "isotropic_a_MHz": {"PBEsol": 3.18, "PBEsol on the mesh": 3.58}, "axial_b_MHz": {"HSE06": -0.14, "DD-PBE0": -0.15, "r²SCAN": -0.17, "PBEsol": -0.18, "PBEsol on the mesh": -0.17}, "principal_values_in_HSE06_MHz": [18.6, 18.6, 18.1], "axis_of_b_in_HSE06": "0.00 0.00 1.00", "quadrupole_coupling_eQVzz/h_MHz": {"HSE06": 1.27, "DD-PBE0": 0.98, "r²SCAN": 0.27, "PBEsol": -0.09, "PBEsol on the mesh": 0.08}, "η_in_HSE06": 0.0}, {"nucleus": "⁶⁹Ga", "count": 1, "place_Å": "0.00 0.00 -2.41", "from_the_nearest_atom_with_the_most_spin_Å": 2.41, "neighbours": "3 N at 1.90 Å and 1 Ge at 2.41 Å", "spin_on_each_atom": {"HSE06": 0.111, "DD-PBE0": 0.11, "r²SCAN": 0.102, "PBEsol": 0.11, "PBEsol on the mesh": 0.11}, "spin_in_its_sphere_in_HSE06": {"s": -0.008, "p": 0.051, "d": 0.03}, "isotropic_a_MHz": {"HSE06": -59.9, "DD-PBE0": -55.7, "r²SCAN": -58.5, "PBEsol": -31.2, "PBEsol on the mesh": -30.9}, "axial_b_MHz": {"HSE06": 15.3, "DD-PBE0": 15.1, "r²SCAN": 14.8, "PBEsol": 14.3, "PBEsol on the mesh": 14.4}, "principal_values_in_HSE06_MHz": [-75.2, -75.2, -29.4], "axis_of_b_in_HSE06": "0.00 0.00 1.00", "quadrupole_coupling_eQVzz/h_MHz": {"HSE06": 58.4, "DD-PBE0": 57.1, "r²SCAN": 54.6, "PBEsol": 52.0, "PBEsol on the mesh": 52.6}, "η_in_HSE06": 0.0}, {"nucleus": "⁶⁹Ga", "count": 3, "place_Å": "1.93 1.11 0.87", "from_the_nearest_atom_with_the_most_spin_Å": 2.39, "neighbours": "3 N at 1.90 Å and 1 Ge at 2.39 Å", "spin_on_each_atom": {"HSE06": 0.138, "DD-PBE0": 0.136, "r²SCAN": 0.127, "PBEsol": 0.132, "PBEsol on the mesh": 0.133}, "spin_in_its_sphere_in_HSE06": {"s": -0.002, "p": 0.065, "d": 0.028}, "isotropic_a_MHz": {"HSE06": -26.6, "DD-PBE0": -24.0, "r²SCAN": -26.9, "PBEsol": -3.93, "PBEsol on the mesh": -4.18}, "axial_b_MHz": {"HSE06": 17.8, "DD-PBE0": 17.6, "r²SCAN": 17.1, "PBEsol": 16.5, "PBEsol on the mesh": 16.6}, "principal_values_in_HSE06_MHz": [-44.4, -44.3, 8.89], "axis_of_b_in_HSE06": "0.82 0.47 0.34", "quadrupole_coupling_eQVzz/h_MHz": {"HSE06": 54.5, "DD-PBE0": 53.2, "r²SCAN": 50.0, "PBEsol": 47.8, "PBEsol on the mesh": 48.5}, "η_in_HSE06": 0.01}, {"nucleus": "⁶⁹Ga", "count": 1, "place_Å": "0.00 0.00 3.31", "from_the_nearest_atom_with_the_most_spin_Å": 3.31, "neighbours": "4 N at 1.95 to 1.96 Å", "spin_on_each_atom": {"HSE06": 0.001, "DD-PBE0": 0.002, "r²SCAN": 0.0, "PBEsol": 0.004, "PBEsol on the mesh": 0.004}, "spin_in_its_sphere_in_HSE06": {"s": -0.001, "p": -0.002, "d": 0.001}, "isotropic_a_MHz": {"HSE06": -7.48, "DD-PBE0": -6.68, "r²SCAN": -6.45, "PBEsol": -4.02, "PBEsol on the mesh": -4.97}, "axial_b_MHz": {"HSE06": 0.02, "DD-PBE0": 0.01, "r²SCAN": -0.01, "PBEsol": 0.01, "PBEsol on the mesh": 0.03}, "principal_values_in_HSE06_MHz": [-7.49, -7.49, -7.44], "quadrupole_coupling_eQVzz/h_MHz": {"HSE06": -4.08, "DD-PBE0": -4.1, "r²SCAN": -3.79, "PBEsol": -4.01, "PBEsol on the mesh": -3.9}, "η_in_HSE06": 0.0}, {"nucleus": "¹⁴N", "count": 3, "place_Å": "-1.64 0.95 -2.58", "from_the_nearest_atom_with_the_most_spin_Å": 3.2, "neighbours": "4 Ga at 1.90 to 1.97 Å", "spin_on_each_atom": {"HSE06": 0.088, "DD-PBE0": 0.089, "r²SCAN": 0.093, "PBEsol": 0.09, "PBEsol on the mesh": 0.09}, "spin_in_its_sphere_in_HSE06": {"s": 0.005, "p": 0.061}, "isotropic_a_MHz": {"HSE06": 3.67, "DD-PBE0": 3.49, "r²SCAN": 4.44, "PBEsol": 3.08, "PBEsol on the mesh": 3.25}, "core's_part_of_a_in_HSE06_MHz": -1.51, "axial_b_MHz": {"HSE06": 1.6, "DD-PBE0": 1.61, "r²SCAN": 1.69, "PBEsol": 1.55, "PBEsol on the mesh": 1.53}, "principal_values_in_HSE06_MHz": [6.88, 2.07, 2.07], "axis_of_b_in_HSE06": "0.56 -0.32 0.76", "quadrupole_coupling_eQVzz/h_MHz": {"HSE06": 0.56, "DD-PBE0": 0.56, "r²SCAN": 0.55, "PBEsol": 0.53, "PBEsol on the mesh": 0.54}, "η_in_HSE06": 0.54}, {"nucleus": "¹⁴N", "count": 6, "place_Å": "-1.63 2.81 0.08", "from_the_nearest_atom_with_the_most_spin_Å": 3.25, "neighbours": "4 Ga at 1.90 to 1.97 Å", "spin_on_each_atom": {"HSE06": 0.082, "DD-PBE0": 0.084, "r²SCAN": 0.087, "PBEsol": 0.086, "PBEsol on the mesh": 0.084}, "spin_in_its_sphere_in_HSE06": {"s": 0.004, "p": 0.057}, "isotropic_a_MHz": {"HSE06": 3.37, "DD-PBE0": 3.21, "r²SCAN": 4.12, "PBEsol": 2.86, "PBEsol on the mesh": 3.1}, "core's_part_of_a_in_HSE06_MHz": -1.42, "axial_b_MHz": {"HSE06": 1.52, "DD-PBE0": 1.53, "r²SCAN": 1.61, "PBEsol": 1.48, "PBEsol on the mesh": 1.45}, "principal_values_in_HSE06_MHz": [6.41, 1.86, 1.84], "axis_of_b_in_HSE06": "-0.49 0.87 -0.03", "quadrupole_coupling_eQVzz/h_MHz": {"HSE06": 0.45, "DD-PBE0": 0.45, "r²SCAN": 0.44, "PBEsol": 0.42, "PBEsol on the mesh": 0.42}, "η_in_HSE06": 0.56}, {"nucleus": "¹⁴N", "count": 3, "place_Å": "1.62 0.94 2.74", "from_the_nearest_atom_with_the_most_spin_Å": 3.32, "neighbours": "4 Ga at 1.90 to 1.96 Å", "spin_on_each_atom": {"HSE06": 0.075, "DD-PBE0": 0.076, "r²SCAN": 0.079, "PBEsol": 0.079, "PBEsol on the mesh": 0.077}, "spin_in_its_sphere_in_HSE06": {"s": 0.004, "p": 0.052}, "isotropic_a_MHz": {"HSE06": 3.08, "DD-PBE0": 2.95, "r²SCAN": 3.79, "PBEsol": 2.69, "PBEsol on the mesh": 2.81}, "core's_part_of_a_in_HSE06_MHz": -1.31, "axial_b_MHz": {"HSE06": 1.42, "DD-PBE0": 1.43, "r²SCAN": 1.51, "PBEsol": 1.38, "PBEsol on the mesh": 1.36}, "principal_values_in_HSE06_MHz": [5.92, 1.67, 1.66], "axis_of_b_in_HSE06": "0.51 0.30 0.81", "quadrupole_coupling_eQVzz/h_MHz": {"HSE06": 0.46, "DD-PBE0": 0.46, "r²SCAN": 0.45, "PBEsol": 0.44, "PBEsol on the mesh": 0.43}, "η_in_HSE06": 0.84}, {"nucleus": "⁶⁹Ga", "count": 6, "place_Å": "4.86 0.93 0.73", "from_the_nearest_atom_with_the_most_spin_Å": 5.0, "neighbours": "4 N at 1.92 to 1.96 Å", "spin_on_each_atom": {"HSE06": 0.006, "DD-PBE0": 0.007, "r²SCAN": 0.007, "PBEsol": 0.008, "PBEsol on the mesh": 0.009}, "spin_in_its_sphere_in_HSE06": {"p": 0.005, "d": 0.003}, "isotropic_a_MHz": {"HSE06": 3.11, "DD-PBE0": 3.64, "r²SCAN": 3.48, "PBEsol": 6.21, "PBEsol on the mesh": 8.21}, "axial_b_MHz": {"HSE06": 1.34, "DD-PBE0": 1.4, "r²SCAN": 1.49, "PBEsol": 1.55, "PBEsol on the mesh": 1.56}, "principal_values_in_HSE06_MHz": [5.79, 1.98, 1.57], "axis_of_b_in_HSE06": "0.75 0.55 0.37", "quadrupole_coupling_eQVzz/h_MHz": {"HSE06": -11.4, "DD-PBE0": -11.3, "r²SCAN": -11.0, "PBEsol": -10.8, "PBEsol on the mesh": -10.8}, "η_in_HSE06": 0.94}], "agreement_between_methods": {"about": "Each is against HSE06. The overlap is 1 − Σ|s − s′|/Σ(|s| + |s′|) over all atoms, and is 1 where their spins are the same. The counts and the mean are over the shells above that have a principal value of 5 MHz or more in HSE06, and the mean is of the changes' sizes, in the principal value whose axis lies nearest to that of HSE06's largest.", "DD-PBE0": {"overlap_of_the_atoms'_spins": 0.99, "shells_with_the_same_sign_of_a": "8 of 8", "same_strongest_shell": true, "mean_change_in_the_largest_principal_value_percent": 5}, "r²SCAN": {"overlap_of_the_atoms'_spins": 0.96, "shells_with_the_same_sign_of_a": "8 of 8", "same_strongest_shell": true, "mean_change_in_the_largest_principal_value_percent": 11}, "PBEsol": {"overlap_of_the_atoms'_spins": 0.94, "shells_with_the_same_sign_of_a": "8 of 8", "same_strongest_shell": true, "mean_change_in_the_largest_principal_value_percent": 39}}, "host_crystal": {"space_group": "P6_3mc", "primitive_cell_Å": ["3.1839 0.0000 0.0000", "-1.5920 2.7574 0.0000", "0.0000 0.0000 5.1846"], "supercell_matrix": [[3, -1, 1], [-2, -3, 2], [1, -2, -2]], "nearest_image_Å": 12.6}, "run_times": ["a rough start in PBEsol or PBEsol+U, an HSE06 relaxation, and the couplings in HSE06 and then in the three other methods, and in PBEsol on a mesh, in VASP (156 atoms): 7,542 s on 32 vCPUs (AMD EPYC)."]}